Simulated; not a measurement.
{"formula": "Ag2BeSiS4", "space_group": "I-4", "property": "point defect", "of": {"defect": "Ag vacancy", "site": ["Ag", "2c", 0, 0.5, 0.25]}, "method": {"name": "HSE06 supercell at one k-point, with the atoms held where r²SCAN left them after a search in PBEsol, and corrected for its size", "program": "VASP 6.6.1, with our DFT code for the band gap and the permittivities, and pydefect 0.10.1 for the correction", "known_error": "This sort of defect wasn't checked systematically, but donors' levels deeper than 0.1 eV were 0.3 eV from measured ones on average, and anion vacancies' 0.5 eV."}, "notes": ["The remaining notes are on the crystal's structure and ground state.", "r²SCAN puts Cu's and Ag's filled d levels too high, so such a compound's gap is typically 0.6 to 1.1 eV too narrow, and can close."], "caution": "Some of these results are doubtful; see the notes after them.", "values": {"host_band_gap_eV": 3.38, "stable_charges": [0, -1], "transition_levels": [{"charges": "0/-1", "above_valence_band_eV": 0.19, "below_conduction_band_eV": 3.19, "kind": "shallow acceptor"}]}, "structure": {"cell": {"a": 5.63, "c": 9.646}, "sites": [["Ag", "2a", 0, 0, 0], ["Ag", "2c", 0, 0.5, 0.25], ["Be", "2b", 0, 0, 0.5], ["Si", "2d", 0, 0.5, 0.75], ["S", "8g", 0.1858, 0.25, 0.6232]], "relaxed_in": "r²SCAN", "starting_structure": "a calculated one from the Alexandria database"}, "ground_state": {"method": "r²SCAN", "program": "our DFT code", "energy_above_hull_meV_per_atom": 0, "magnetic_order": "none"}, "notes_on_the_results": {"notes": ["Charges from +3 to −1 were calculated, in a supercell of 48 atoms whose images lie 10.1 Å apart. There, at one mean-value k-point, away from Γ, VASP relaxed 15 defect structures with PBEsol, and then, with r²SCAN, the best at each charge that the defect held. A relaxation stops, often at its first step in the second functional, once it is predicted to gain under 4 meV more in the first or 8 meV in the second, and that gain is counted. One that runs out of steps may have up to 50 meV left. The size correction (after Kumagai and Oba) uses a static permittivity of 8.1 to 8.6 by axis. Of two sites it is on the one that is lowest at a charge of −1, by 0.09 eV in PBEsol. Its other charges were started only there, and on another site its levels may differ.", "VASP then ran HSE06 on four of the defect's structures and on the perfect cell, with the atoms held. Those are the states that were stable in r²SCAN or might become so, and the hybrid hasn't tested any other charge. The valence-band top is the perfect cell's highest level, moved by r²SCAN's step from its k-point to the true top, and the gap of 3.4 eV is HSE06's by our DFT code.", "As the Fermi level rises through the gap, the defect's charge goes from 0 to −1. (0/−1) is shallow: no deeper state of its hole was found, and a hydrogen-like model with a calculated band mass of 0.97 free-electron masses binds it by roughly 0.19 eV. No positive state was found to be stable in the gap (though +1 misses by only 0.12 eV).", "Counting from the valence-band top, the study from r²SCAN's energies, in the same gap, has (0/−1) shallow, about 0.19 eV from the valence-band top by a hydrogen-like model.", "At a charge of −1, its 4 nearest S (at first 2.57 Å away) move about 0.1 Å inwards.", "In HSE06 some of the charge is in a band at a charge of 0, so that state is left out.", "These further numbers aren't settled. A state at a charge of 0 isn't counted, since some of the charge is in a band. If it is counted, then by HSE06's own states, at +2, +1, 0 and −1, (0/−1) lies 0.25 eV above the valence-band top. The energy of so spread a hole depends on the cell. At its one k-point, the perfect crystal's highest filled level lies 0.08 eV below the valence-band top, and the hole gains up to 0.14 eV by exchange with itself.", "A shallow level's depth isn't the hybrid's own, since the model takes its mass and permittivity from the study in r²SCAN. HSE06 often makes so wide a gap too narrow, by a few tenths of an eV or, in the widest, by over 2 eV, so levels may lie further from one edge or both than is given, and one just inside the true gap may be missed."]}, "run_times": {"this_property": ["Our DFT code, r²SCAN single point (8 atoms, 4×4×4 k-mesh): 11 s on 4 vCPUs (AMD EPYC 7R43).", "Our DFT code, HSE06 single point with band energies (8 atoms, 4×4×4 k-mesh, bands at 1 k-point): 13 s on 16 vCPUs (AMD EPYC).", "Our DFT code, r²SCAN single point with band energies (8 atoms, 5×5×5 k-mesh, bands at 4 k-points): 7 s on 4 vCPUs (Intel Xeon 6975P-C).", "Our DFT code, r²SCAN DFPT Γ-point phonons, permittivity and Born charges with their ground state (8 atoms, 5×5×5 k-mesh, further k-points of its own for the field's response): 87 s on 4 vCPUs (Intel Xeon Platinum 8488C).", "pydefect, finite-size charge corrections, 19 runs: 2 to 3 s each on 4 vCPUs, summing to 41 s.", "Its runs, timed or not, include those on the perfect crystal, and the semilocal search for the defect's structures."]}}